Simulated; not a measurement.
{"formula": "RaPtH6", "space_group": "R-3m", "property": "electric field gradients and quadrupole couplings", "method": {"name": "r²SCAN", "program": "dft", "known_error": "In our tests on 74 crystals, 83 quadrupole couplings of various elements lay typically 10% from the measured ones, and within 25% four times in five, though small ones can be far off."}, "notes": ["The gradients are for atoms at rest. Vzz is the tensor's principal value of largest size. A coupling is the size of eQVzz/h, for the isotope's tabulated quadrupole moment Q (Stone, IAEA, INDC(NDS)-0833, 2021).", "Spin–orbit coupling is left out, which can move the gradients at and beside Pt. In our tests it moved some heavy elements' by next to nothing, and Bi's in Bi₂Se₃ by over half.", "We haven't compared a gradient at Ra with measurement, so the known error doesn't cover it.", "Our tests had no ²H.", "The remaining notes are on the crystal's structure and ground state.", "Nearly all the compounds of Ra from which the hull is built are copies of like elements' compounds, so a missing competing phase is likelier than usual.", "The gap in r²SCAN is typically 20 to 30% too narrow, by our tests.", "With spin–orbit coupling a gap in r²SCAN is usually too narrow, so it needn't be nearer the real one than the gap without."], "values": {"sites": {"Ra": {"Vzz_1e21_V_per_m2": 8.33, "asymmetry": 0.0}, "Pt": {"Vzz_1e21_V_per_m2": null}, "H": {"Vzz_1e21_V_per_m2": 1.3, "asymmetry": 0.13, "Vzz_axis": "towards a neighbouring Pt", "isotope": "2H", "quadrupole_coupling_size_MHz": 0.09, "highest_NQR_line_MHz": 0.071}}}, "structure": {"cell": {"a": 5.232, "c": 13.031}, "sites": [["Ra", "3a", 0, 0, 0], ["Pt", "3b", 0, 0, 0.5], ["H", "18h", 0.1498, 0.8502, 0.4302]], "relaxed_in": "r²SCAN", "starting_structure": "a guess, made by putting other elements into another crystal's structure, with its cell estimated from like compounds, by learned potentials and a fit to DFT's volumes"}, "ground_state": {"method": "r²SCAN", "program": "dft", "energy_above_hull_meV_per_atom": 0, "magnetic_order": "none"}, "notes_on_the_results": {"notes": ["In 10²¹ V/m², Vzz comes out as −3.29 (asymmetry 0.00) at Pt. That isn't given as a value, since it's what is left of large parts that cancel, on which our codes have disagreed.", "Among the atoms of H, Vzz lies along 3 different directions."]}, "run_times": {"this_property": ["r²SCAN single point with electric field gradients (8 atoms, 7×7×7 k-mesh): 8 s on 4 vCPUs (Intel Xeon)."]}}